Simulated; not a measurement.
{"material": "P4₂/mnm RuO₂(110) on Fm-3m Pt(100)", "family": "joints between two conductors", "design": {"substrate": "Pt", "film": "RuO2", "fit": 1}, "method": "One abrupt interface between two stoichiometric slabs in vacuum, at 0 K, with the film strained to the substrate. Indices are on the axes of each space group's standard setting. Each crystal was relaxed beforehand in r²SCAN+rVV10 in VASP. The learned potential PET-MAD ranked its faces and endings, and with D3 chose the arrangement, and but for magnetic metals and some other magnets set the film's thinning and inner displacements and each slab's far face, which DFT holds as they are. r²SCAN+rVV10 in our DFT code (PAW, 480 eV, dipole correction) relaxed up to 6 Å on each side of the interface, and the same atoms of each slab alone, for up to three pairs of endings. The values are those of the pair with the highest work of separation less the cost of its two cuts, which is the potential's less what the bare slabs gain in DFT.", "check_against_measurements": {"summary": "The works were compared with published values for 30 pairs. The 6 pairs of solid elements, whose values rest on estimated surface energies, were 0.27 J/m² off (root mean square), but the 24 of a metal on a carbide, nitride or boride, mostly measured as liquid drops and then raised by 28% (the median by which the solid metals' calculated surface energies exceed their liquids' measured surface tensions), were 1.3 J/m² too high on average, and their differences hardly beat predicting none (1.15 against 1.26 J/m²). The work functions of 41 faces, nearly all of elements, were 0.31 eV off, and 0.11 eV too low on average. Works between other compounds, and the distance, are unchecked. About a fifth of the library was added after this comparison: most of its magnets, ordered alloys and semimetals, every crystal of over 24 atoms, and those with Pr, Nd or a noble gas.", "properties": {"work of separation": {"bar": "missed, with an error in a change of 1.18 J/m², against a bar of 0.45 and 1.44 for predicting no change", "least_change_taken_as_resolved": "1.45 J/m²"}, "contact potential": {"bar": "missed, with an error in a change of 0.41 eV, against a bar of 0.30 and 0.82 for predicting no change", "least_change_taken_as_resolved": "0.45 eV"}}}, "warnings": ["Nothing tests how far the two crystals would react in time, or whether this interface could be grown. Other faces, endings or oxygen contents can give very different values."], "substrate": {"formula": "Pt", "space_group": "Fm-3m", "lattice_lengths_A": [3.935, 3.935, 3.935], "face": "(100)", "cells_in_the_ending": 1, "outer_planes_before_relaxing": "Pt, Pt at 2.0 Å", "bare_work_function_eV": 5.83}, "film": {"formula": "RuO2", "space_group": "P4_2/mnm", "lattice_lengths_A": [4.469, 4.469, 3.11], "face": "(110)", "cells_in_the_ending": 1, "outer_planes_before_relaxing": "O, Ru₂O₂ at 1.2 Å, O at 2.5 Å", "on_the_relaxed_bare_face": "each element's outermost atom lies at a depth of 0.0 Å for O and 1.1 Å for Ru", "note": "The lattice lengths are the unstrained crystal's, and the bare levels the strained film's.", "bare_work_function_eV": 5.48}, "fit": "2 cells of RuO₂(110) on 5 of Pt(100), with [1-10] along [01-3], in 38.7 Å² and 78 atoms; the film is strained by +0.0% and −1.5% in the plane and +0.3% along its normal", "values": {"work_of_separation_J_per_m2": 2.08, "shortest_distance_across_A": 1.92, "contact_potential_eV": -0.35}, "standard_errors": {}, "definitions": {"work_of_separation_J_per_m2": "The energy to part the interface into two relaxed slabs, with the film still strained.", "shortest_distance_across_A": "The shortest distance between an atom of the substrate and one of the film.", "contact_potential_eV": "The film's work function less the substrate's, on the bare faces that join."}, "search": ["the learned potential PET-MAD, with D3's dispersion, relaxed 32 placings, and has a work of separation of 2.04 J/m² for this one", "RuO₂ ends, before relaxing and in one cell of its face, in O, Ru₂O₂ at 1.2 Å, O at 2.5 Å"], "other_endings": [], "bonding": "shortest distance across 1.92 Å (O–Pt, the film's atom first); contacts within 1.17 times their covalent radii and 0.7 Å of both atoms' shortest: O–Pt 7.7 per nm² at 1.92–2.13 Å, Ru–Pt 5.2 per nm² at 2.82–3.12 Å", "structure": {"cell_A": [[2.783, 5.566, 0.0], [-5.566, 2.783, 0.0], [0.0, 0.0, 38.4]], "symbols": "Pt Pt Pt Pt Pt Pt Pt Pt Pt Pt Pt Pt Pt Pt Pt Pt Pt Pt Pt Pt Pt Pt Pt Pt Pt Pt Pt Pt Pt Pt O Ru Ru O O O O Ru Ru O O O O Ru Ru O O O O Ru Ru O O O O Ru Ru O O O O Ru Ru O O O O Ru Ru O O O O Ru Ru O O O", "substrate_atoms": 30, "positions_from_the_learned_potential_A": [[-1.39, 4.18, 7.57], [-2.78, 2.78, 9.48], [-1.39, 4.17, 11.44], [-2.79, 2.78, 13.41], [-1.37, 4.17, 15.35], [-2.64, 2.84, 17.19], [-1.39, 6.96, 7.57], [-2.78, 5.57, 9.48], [-1.39, 6.96, 11.44], [-2.78, 5.57, 13.4], [-1.41, 6.95, 15.4], [-2.67, 5.54, 17.45], [-4.17, 4.18, 7.57], [2.78, 5.57, 9.48], [-4.18, 4.17, 11.44], [2.76, 5.55, 13.41], [-4.16, 4.17, 15.37], [2.67, 5.46, 17.3], [1.39, 4.18, 7.57], [-0.0, 2.78, 9.48], [1.39, 4.17, 11.44], [0.01, 2.78, 13.41], [1.38, 4.14, 15.42], [0.23, 2.84, 17.44], [-1.39, 1.39, 7.57], [-0.0, 5.57, 9.48], [-1.39, 1.39, 11.44], [-0.02, 5.56, 13.39], [-1.39, 1.38, 15.35], [-0.04, 5.51, 17.38], [-1.55, 5.42, 30.83], [-2.93, 2.63, 29.55], [-0.16, 4.72, 29.73], [0.71, 6.44, 29.69], [-1.01, 2.99, 29.69], [-1.55, 5.42, 28.44], [-2.94, 2.63, 27.68], [-1.55, 5.41, 26.5], [-1.55, 1.94, 26.47], [-0.69, 3.65, 26.48], [0.38, 5.79, 26.48], [-2.94, 2.63, 25.25], [-1.55, 5.41, 24.55], [-2.94, 2.63, 23.33], [-0.16, 4.72, 23.3], [0.7, 6.43, 23.33], [-1.01, 3.01, 23.32], [-1.54, 5.42, 22.06], [-2.95, 2.6, 21.42], [-1.55, 5.42, 20.07], [-1.55, 1.92, 20.21], [-0.71, 3.65, 20.13], [0.39, 5.77, 20.07], [-2.96, 2.59, 19.07], [1.23, 4.03, 30.83], [-0.15, 1.24, 29.55], [-2.94, 6.11, 29.73], [-2.07, 7.84, 29.69], [-3.8, 4.38, 29.69], [1.24, 4.02, 28.44], [-0.16, 1.24, 27.68], [1.24, 4.02, 26.5], [-4.33, 3.33, 26.47], [-3.47, 5.04, 26.48], [-2.4, 7.18, 26.48], [-0.16, 1.24, 25.25], [1.24, 4.02, 24.55], [-0.15, 1.24, 23.33], [-2.94, 6.11, 23.3], [-2.09, 7.82, 23.32], [-3.79, 4.4, 23.31], [1.23, 4.03, 22.06], [-0.16, 1.24, 21.4], [1.22, 4.0, 20.13], [-4.33, 3.33, 20.21], [-3.47, 5.03, 20.15], [-2.42, 7.18, 20.12], [-0.11, 1.3, 18.85]], "relaxed_positions_A": [[-1.39, 4.18, 7.57], [-2.78, 2.78, 9.48], [-1.39, 4.17, 11.44], [-2.78, 2.78, 13.4], [-1.36, 4.16, 15.33], [-2.64, 2.81, 17.19], [-1.39, 6.96, 7.57], [-2.78, 5.57, 9.48], [-1.39, 6.96, 11.44], [-2.77, 5.57, 13.39], [-1.39, 6.96, 15.36], [-2.65, 5.54, 17.41], [-4.17, 4.18, 7.57], [2.78, 5.57, 9.48], [-4.18, 4.17, 11.44], [2.77, 5.55, 13.4], [-4.16, 4.17, 15.35], [2.69, 5.47, 17.3], [1.39, 4.18, 7.57], [-0.0, 2.78, 9.48], [1.39, 4.17, 11.44], [0.02, 2.77, 13.4], [1.4, 4.14, 15.37], [0.23, 2.86, 17.43], [-1.39, 1.39, 7.57], [-0.0, 5.57, 9.48], [-1.39, 1.39, 11.44], [-0.01, 5.56, 13.39], [-1.36, 1.38, 15.33], [0.0, 5.53, 17.34], [-1.57, 5.43, 30.8], [-2.96, 2.64, 29.52], [-0.18, 4.73, 29.7], [0.69, 6.45, 29.66], [-1.04, 3.0, 29.66], [-1.57, 5.42, 28.41], [-2.96, 2.64, 27.65], [-1.57, 5.42, 26.47], [-1.57, 1.94, 26.44], [-0.71, 3.66, 26.45], [0.36, 5.8, 26.45], [-2.96, 2.64, 25.22], [-1.57, 5.42, 24.52], [-2.96, 2.64, 23.31], [-0.18, 4.73, 23.25], [0.68, 6.43, 23.3], [-1.03, 3.02, 23.29], [-1.57, 5.43, 22.01], [-2.97, 2.61, 21.41], [-1.58, 5.43, 20.02], [-1.57, 1.94, 20.19], [-0.74, 3.66, 20.11], [0.37, 5.8, 20.02], [-2.97, 2.63, 19.07], [1.21, 4.04, 30.8], [-0.17, 1.25, 29.52], [-2.96, 6.12, 29.7], [-2.09, 7.84, 29.66], [-3.82, 4.39, 29.66], [1.22, 4.03, 28.41], [-0.18, 1.25, 27.65], [1.21, 4.03, 26.47], [-4.35, 3.34, 26.44], [-3.5, 5.05, 26.45], [-2.42, 7.19, 26.45], [-0.18, 1.25, 25.22], [1.21, 4.03, 24.52], [-0.18, 1.25, 23.31], [-2.96, 6.12, 23.25], [-2.11, 7.82, 23.3], [-3.81, 4.41, 23.29], [1.21, 4.04, 22.02], [-0.19, 1.24, 21.39], [1.2, 4.02, 20.08], [-4.35, 3.34, 20.21], [-3.5, 5.03, 20.15], [-2.44, 7.2, 20.09], [-0.11, 1.31, 18.85]], "largest_force_eV_per_A": 0.038}, "run_times": ["structure search with the learned potential PET-MAD and D3 (78 atoms): 110 s on 16 vCPUs (Intel Xeon).", "r²SCAN+rVV10 relaxation of a slab in our DFT code, 3 runs (30 to 78 atoms): 26 to 212 s each on 16 vCPUs (AMD EPYC).", "r²SCAN+rVV10 single point of a slab in our DFT code, 3 runs (30 to 78 atoms): 32 to 172 s each on 16 vCPUs (AMD EPYC)."]}